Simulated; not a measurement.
{"formula": "Cr4Rh4Ir5", "space_group": "I4/m", "property": "magnetic ground state among collinear orders", "method": {"name": "r²SCAN", "program": "dft", "known_error": "On metals of V to Ni other than oxides and halides in our tests, it told rightly whether a magnet has a net moment or is an antiferromagnet in 82 of 96, made strong magnets' net moments 14% too large on average, and gave moments to 13 of 22 that have no magnetic order. Its competing phases and elements may have used any of our builds. Put on one zero, their energies agreed within 0.13 meV per atom in nine of ten, but about one magnetic run in fifty ended in another state."}, "notes": ["The moments are spins alone, and a site's is that within a sphere whose radius is about 0.4 of its atom's shortest bond.", "A label such as Ir1 counts that element's sites, in the structure's order.", "The values with spin–orbit coupling rest on a further run, with no atom moved and the spins started along c. All the others leave it out.", "r²SCAN puts the magnetic metals Cr, Fe and Co too low in energy beside many of their compounds, so one that has been made can seem unstable, most of all where that element is among its competing phases.", "Plain r²SCAN's moments in the antiferromagnetic metals that we tested were about right where the measured ones are large, but 1 to 2 μB too high where those are about 2 μB or less. Plain r²SCAN also gives moments, small or large, to many metals that have no magnetic order."], "caution": "Some of these results are doubtful; see the notes after them.", "values": {"magnetic_order": "antiferromagnetic", "kind_of_order_is_decided_in_this_method": true, "net_moment_μB_per_formula_unit": 0.0, "site_moments_μB": {"Cr": [2.61, -2.61], "Ir1": [0.22, -0.22], "Ir2": [0.27, -0.27]}, "with_spin_orbit": {"sizes_of_spin_moments_μB": {"Cr": 2.61, "Ir": 0.25}}, "without_it_on_the_same_k_points": {"sizes_of_spin_moments_μB": {"Cr": 2.62, "Ir": 0.26}}, "list_of_orders": [{"order": "the ground state's order (spins opposed in all of the Cr–Cr pairs at 2.81 Å, none at 3.71 Å and none at 3.81 Å)", "energy_meV_per_magnetic_atom": -111}, {"order": "spins opposed in half of the Cr–Cr pairs at 2.81 Å, all at 3.71 Å and all at 3.81 Å", "energy_meV_per_magnetic_atom": -29}, {"order": "parallel spins", "energy_meV_per_magnetic_atom": 0}, {"order": "spins opposed in all of the Cr–Cr pairs at 2.81 Å, half at 3.71 Å and none at 3.81 Å", "energy_meV_per_magnetic_atom": 1.2}]}, "structure": {"cell": {"a": 9.681, "c": 3.8}, "sites": [["Cr", "8h", 0.1501, 0.2274, 0], ["Rh", "8h", 0.0809, 0.6158, 0], ["Ir", "2a", 0, 0, 0], ["Ir", "8h", 0.3068, 0.4583, 0]], "relaxed_in": "r²SCAN", "starting_structure": "a calculated one from the Alexandria database"}, "ground_state": {"method": "r²SCAN", "program": "dft", "energy_above_hull_meV_per_atom": 20}, "notes_on_the_results": {"notes": ["By their coarse meshes of k-points, the list's energies can be several meV off.", "Spins are opposed in all of the Cr–Cr pairs at 2.75 Å and in none at 3.73 Å. The spins form alternating (001) layers, 1.9 Å apart.", "This is the lowest state found from 12 collinear starts. The list's distances and energies, per Cr, are from rougher runs with fewer k-points, on the structure relaxed from parallel spins. With the two compared states relaxed and with the full k-points, this state lies 119 meV per Cr below parallel spins. The list leaves out further states, from +22 up."]}}